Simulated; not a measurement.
{"formula": "RbZnBe3F9", "space_group": "P-6c2", "property": "pair of antisites", "of": {"defect": "Be and Zn on each other's sites", "ends_as": "another defect, in which an exchanged atom lies far from the site that it was given", "charge": 0}, "method": {"name": "r²SCAN supercell, relaxed in a fixed cell", "program": "dft", "known_error": "It wasn't checked against measurement; in our tests larger cells changed it by up to 0.52 eV, and may change it by more where the two atoms aren't neighbours or leave their sites."}, "notes": ["Two nearby atoms of unlike elements, from among Be, Rb and Zn, were exchanged in a supercell of 84 atoms that repeats every 11.6 Å, and all atoms were relaxed in the fixed cell.", "Only the neutral defect was calculated, though in a crystal with a gap a charged one may cost less.", "The remaining notes are on the crystal's structure and ground state.", "The gap of a halide in r²SCAN is typically 25 to 35% too narrow, by our tests."], "caution": "Some of these results are doubtful; see the notes after them.", "values": {"energy_to_exchange_two_nearby_atoms_eV": 1.46}, "structure": {"cell": {"a": 6.675, "c": 9.674}, "sites": [["Rb", "2a", 0, 0, 0], ["Zn", "2c", "1/3", "2/3", 0], ["Be", "6k", 0.4561, 0.0559, 0.25], ["F", "6k", 0.4249, 0.2766, 0.25], ["F", "12l", 0.0817, 0.4213, 0.1192]], "relaxed_in": "r²SCAN", "starting_structure": "a calculated one from the Materials Project"}, "ground_state": {"method": "r²SCAN", "program": "dft", "energy_above_hull_meV_per_atom": 0, "magnetic_order": "none"}, "notes_on_the_results": {"notes": ["The cheapest pair is Be–Zn (3.34 Å), whose exchange takes 1.46 eV.", "The exchanged Zn ends 0.8 Å from the site that it was given, so the energy is that of what the swap turns into, and not of a plain pair of antisites. The distances that shorten by 0.4 Å or more, to under 3.6 Å, are 4 Be–F from 2.02 to 1.58 Å, 1 F–Rb from 3.47 to 3.01 Å, 1 F–Zn from 3.38 to 2.11 Å, 1 Be–Zn from 3.98 to 3.28 Å, 1 F–Zn from 3.90 to 3.48 Å, 2 F–F from 2.88 to 2.42 Å and 6 more, which may include new bonds. In all, 1 Be, 1 Zn and 1 F move by 0.7 to 0.8 Å.", "The crystal's gap in r²SCAN is 7.03 eV, and the swap leaves no level deep in it, and no free electrons or holes. Its filled levels lie up to about 0.3 eV above the valence band.", "A learned potential (PET-OMat) gave DFT its first guess, and found no other low minimum by pushing the atoms around this pair, leaving aside any in which it goes back. Further pairs were relaxed only with that potential, which puts Rb–Zn (3.85 Å) and Be–Rb (3.76 Å) higher, though it can misrank them."]}, "run_times": {"this_property": ["The learned potential PET-OMat, relaxations of a supercell with an antisite pair (84 atoms, 3 defect positions): 2.2 min on 16 vCPUs (AMD EPYC).", "r²SCAN relaxation in a fixed cell, 2 runs (84 atoms, 9 k-points): 28 s (6 steps) and 32 s (5 steps) on 16 vCPUs (AMD EPYC).", "r²SCAN single point, 3 runs (84 atoms): from 36 s (9 k-points, spin-polarised) to 39 s (16 k-points) on 16 vCPUs (AMD EPYC), summing to 1.9 min.", "r²SCAN single point, 2 runs (28 atoms): 12 s (3×3×3 k-mesh) and 14 s (48 k-points) on 4 vCPUs (AMD EPYC).", "Together these used 83 vCPU-minutes.", "Its runs, timed or not, include those on the perfect crystal."]}}